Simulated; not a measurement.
{"formula": "La2Pd2Al", "space_group": "Immm", "property": "electric field gradients and quadrupole couplings", "method": {"name": "r²SCAN", "program": "our DFT code", "known_error": "In our tests on 74 crystals, 83 quadrupole couplings of various elements lay typically 10% from the measured ones, and within 25% four times in five, though small ones can be far off."}, "notes": ["The gradients are for atoms at rest. Vzz is the tensor's principal value of largest size. A coupling is the size of eQVzz/h, for the isotope's tabulated quadrupole moment Q (Stone, IAEA, INDC(NDS)-0833, 2021).", "The gradient at Pd is what is left of large parts that cancel. In our repeats of gradients over 0.3 × 10²¹ V/m² that passed our other checks, our DFT code's and VASP's sizes differed by over a quarter at 3 of 36 sites of Pd and 12 of 55 of Pt."], "caution": "Some of these results are doubtful; see the notes after them.", "values": {"sites": {"La": {"Vzz_1e21_V_per_m2": 8.25, "asymmetry": 0.03, "isotope": "139La", "quadrupole_coupling_size_MHz": 41.1, "highest_NQR_line_MHz": 8.81}, "Pd": {"Vzz_1e21_V_per_m2": 15.8, "asymmetry": 0.18, "isotope": "105Pd", "quadrupole_coupling_size_MHz": 252, "highest_NQR_line_MHz": 75.2}, "Al": {"Vzz_1e21_V_per_m2": -0.73, "asymmetry": 0.98, "isotope": "27Al", "quadrupole_coupling_size_MHz": 2.59, "highest_NQR_line_MHz": 0.688}}}, "structure": {"cell": {"a": 4.507, "b": 5.803, "c": 8.896}, "sites": [["La", "4i", 0, 0, 0.2985], ["Pd", "4g", 0, 0.2553, 0], ["Al", "2b", 0, 0.5, 0.5]], "relaxed_in": "r²SCAN", "starting_structure": "a calculated one from the Alexandria database"}, "ground_state": {"method": "r²SCAN", "program": "our DFT code", "energy_above_hull_meV_per_atom": 21, "magnetic_order": "none"}, "notes_on_the_results": {"notes": ["By Löwdin's projections, Al's p orbital along the axis of Vzz holds 0.81 electrons, and the two across it 0.78 each on average. These counts move charge from anions to cations, so they compare only between sites with like neighbours, and to about 0.03 electron. In our tests an imbalance of under 0.2 electron followed the gradient poorly.", "At La and Pd, a coarser mesh of k-points may change the gradient by up to a quarter, or by 0.04 × 10²¹ V/m² where it is small.", "Where the asymmetry is near 1, Vzz's sign and axis say little.", "The remaining notes are on the crystal's structure and ground state.", "Another structure of this formula, one from Alexandria in space group C2/c, lies 5 meV per atom below the crystal."]}, "run_times": {"this_property": ["Our DFT code, r²SCAN single point with electric field gradients (5 atoms, 3,456 k-points): 10 s on 16 vCPUs (AMD EPYC).", "Our DFT code, r²SCAN single point with electric field gradients (5 atoms, 1,600 k-points): 18 s on 4 vCPUs (AMD EPYC).", "Our DFT code, r²SCAN single point (5 atoms, 756 k-points): 16 s on 4 vCPUs (AMD EPYC).", "Together these used 4.9 vCPU-minutes."]}}